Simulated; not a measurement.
{"formula": "LaVSb3", "space_group": "Pbcm", "property": "plasma frequency and Fermi velocity", "method": {"name": "r²SCAN+rVV10", "program": "The DFT code and BoltzTraP2 26.3.1", "known_error": "In our tests on 28 metals, its plasma frequencies missed the measured ones by 13% in the median and were mostly too high, most of all in the magnets Fe and FeSn, at 1.7 and 2.6 times the measured."}, "notes": ["BoltzTraP2 interpolated the bands from 2316 irreducible k-points. The sums over the Fermi surface are at 300 K, without spin–orbit coupling. The plasma frequency is Drude's, unscreened. All electrons are taken to have one mean free path λ, which isn't calculated. Correlations that make electrons heavier are left out.", "These are the figures of the magnetic order that is given, and can change much with that order.", "The remaining notes are on the crystal's structure and ground state.", "r²SCAN+rVV10 can give a metal moments that are too large, or that the real one lacks, and can choose the wrong order."], "structure": {"cell": {"a": 13.408, "b": 6.302, "c": 6.123}, "sites": [["La", "4d", 0.1911, 0.0017, 0.25], ["V", "4c", 0.5957, 0.25, 0], ["Sb", "4c", 0.9987, 0.25, 0], ["Sb", "4d", 0.2845, 0.4874, 0.25], ["Sb", "4d", 0.4374, 0.1066, 0.25]], "relaxed_in": "r²SCAN+rVV10", "starting_structure": "a calculated one from the Materials Project"}, "values": {"plasma_frequency_eV": 3.07, "rms_fermi_velocity_1e5_m_per_s": 4.86, "resistivity_times_mean_free_path_1e-16_ohm_m2": 33.2, "lowest_plasma_frequency_eV": 0.8, "highest_plasma_frequency_eV": 3.88, "resistivity_times_mean_free_path_along_best_axis_1e-16_ohm_m2": 21.9, "resistivity_times_mean_free_path_along_worst_axis_1e-16_ohm_m2": 243}, "ground_state": {"method": "r²SCAN+rVV10", "program": "dft", "energy_above_hull_meV_per_atom": 0, "magnetic_order": "antiferromagnetic"}, "notes_on_the_results": {"notes": ["The plasma frequency is 3.88 eV along b, 3.56 along c and 0.80 along a, with a root mean square of 3.07. On their own k-mesh, these sums have 0.40 states per eV and atom at the Fermi level.", "The resistivity times λ is 21.9 × 10⁻¹⁶ Ω m² along b, 24.6 along c and 243 along a, with a harmonic mean of 33.2."]}, "run_times": {"this_property": ["r²SCAN+rVV10 single point with band energies, 14 runs (20 atoms, 224 k-points, spin-polarised): from 99 s (bands at 333 k-points) to 7.5 min (bands at 452 k-points) on 16 vCPUs, summing to 59 min.", "BoltzTraP2, band interpolation and Boltzmann transport, 5 runs (20 atoms, 20 bands): from 6 s (52 irreducible k-points) to 37 s (2,316 irreducible k-points) on 4 vCPUs, summing to 67 s.", "Together these used 16 vCPU-hours."]}}